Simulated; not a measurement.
{"formula": "NiTi4(PO4)6", "space_group": "R-3", "property": "band gap", "method": {"name": "HSE06, without phonons or spin–orbit coupling", "program": "dft", "known_error": "In our tests on 44 magnetic insulators of 3d metals, HSE06 missed the measured gap, mostly an edge of absorption, by 0.7 eV on average, and was usually too wide."}, "notes": ["Excitations within a partly filled d shell can absorb light far below this gap.", "The remaining notes are on the crystal's structure and ground state.", "r²SCAN+U can choose the wrong magnetic order, or give one to a crystal that really has none."], "caution": "The crystal's structure or ground state is in some doubt; see the notes after the results.", "values": {"band_gap_eV": 4.34, "gap_type": "direct", "valence_top_at": "Γ", "conduction_bottom_at": "Γ", "least_direct_gap_eV": 4.34, "sizes_of_the_largest_moments_within_atomic_spheres_μB": {"Ni": 1.77}}, "structure": {"cell": {"a": 8.578, "c": 20.483}, "sites": [["Ni", "3a", 0, 0, 0], ["Ti", "6c", 0, 0, 0.1456], ["Ti", "6c", 0, 0, 0.3692], ["P", "18f", 0.0084, 0.2927, 0.7458], ["O", "18f", 0.0072, 0.1901, 0.6859], ["O", "18f", 0.0136, 0.1931, 0.8079], ["O", "18f", 0.0298, 0.8454, 0.9246], ["O", "18f", 0.0189, 0.1958, 0.4196]], "relaxed_in": "r²SCAN+U (U = 2.4 eV on Ni and 1.4 eV on Ti)", "starting_structure": "a calculated one from the Open Quantum Materials Database"}, "ground_state": {"method": "r²SCAN+U", "program": "dft", "energy_above_hull_meV_per_atom": 2, "band_gap_eV": 3.16, "magnetic_order": "ferromagnetic", "kind_of_order_is_decided_in_this_method": false}, "notes_on_the_results": {"notes": ["Both edges belong to the minority spin.", "The remaining notes are on the crystal's structure and ground state.", "The magnetic order is undecided, since the lowest states are too close to rank with confidence. The spins lie 8.4 Å or more apart and hardly couple, so they would be paramagnetic at all but the lowest temperatures."]}, "run_times": {"this_property": ["HSE06 single point with band energies (35 atoms, 16 k-points, bands at 2 k-points, spin-polarised): 75 s on 16 vCPUs (AMD EPYC)."]}}